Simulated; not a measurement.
{"formula": "LaPS4", "space_group": "P2_1/c", "property": "spin–orbit splittings at the band edges", "method": {"name": "r²SCAN with spin–orbit coupling", "program": "dft", "known_error": "In our tests on 11 semiconductors with no atom heavier than tellurium, r²SCAN's split-off energies were typically 5% under the measured ones (in Carrier and Wei, arXiv:cond-mat/0403409), while its gaps are usually too narrow, and its spin splittings have had only one test against measurement (Sakano et al., arXiv:1205.3005)."}, "notes": ["The bands, and so the gap, were made self-consistent with spin–orbit coupling, with no atom moved.", "The crystal has an inversion, which with time reversal keeps every level twofold, so no band's spins are split.", "Coordinates of k are in the reciprocal axes of the conventional cell.", "The remaining notes are on the crystal's structure and ground state.", "The gap in r²SCAN+rVV10 is typically 20 to 30% too narrow, by our tests."], "caution": "The crystal's structure or ground state is in some doubt; see the notes after the results.", "values": {"r²SCAN_gap_without_the_coupling_eV": 2.47, "r²SCAN_gap_with_the_coupling_eV": 2.47, "valence_top_at": "near k = (0.46, 0, −0.53)", "conduction_bottom_at": "Γ", "valence_spin_splitting_meV": 0, "valence_spin_splitting_coefficient_α_eV_Å": 0, "conduction_spin_splitting_meV": 0, "conduction_spin_splitting_coefficient_α_eV_Å": 0}, "structure": {"cell": {"a": 8.713, "b": 6.448, "c": 13.427, "beta": 124.96}, "sites": [["La", "4e", 0.074, 0.2166, 0.1657], ["P", "4e", 0.212, 0.2377, 0.4657], ["S", "4e", 0.068, 0.751, 0.5951], ["S", "4e", 0.2487, 0.5249, 0.8962], ["S", "4e", 0.2548, 0.0232, 0.8837], ["S", "4e", 0.3857, 0.2484, 0.1473]], "relaxed_in": "r²SCAN+rVV10", "starting_structure": "a guess, made by putting other elements into another crystal's structure, and relaxing or resizing it with learned potentials"}, "ground_state": {"method": "r²SCAN+rVV10", "program": "dft", "energy_above_hull_meV_per_atom": 51, "magnetic_order": "none"}, "notes_on_the_results": {"notes": ["Without the coupling, neither edge is a threefold level that lies clear of the other bands, so no split-off energy is given.", "The remaining notes are on the crystal's structure and ground state.", "The crystal lies 51 meV per atom above another structure of this formula, one from the Materials Project in space group I4_1/acd."]}, "run_times": {"this_property": ["r²SCAN single point (24 atoms, 18 k-points): 16 s on 4 vCPUs (Intel Xeon).", "r²SCAN single point (24 atoms, 72 k-points): 11 s on 16 vCPUs (AMD EPYC).", "r²SCAN single point with band energies, 3 runs (24 atoms, 18 k-points): from 12 s to 39 s (both of those: bands at 20 k-points) on 16 vCPUs, summing to 73 s.", "r²SCAN+SOC single point with band energies (24 atoms, 18 k-points, with a search for the band edges over many further k-points): 26 s on 16 vCPUs (AMD EPYC).", "Together these used 30 vCPU-minutes."]}}